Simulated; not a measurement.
{"formula": "CaCu2GaGe", "space_group": "Imm2", "property": "Bader charges", "method": {"name": "r²SCAN, with Bader's analysis of the density", "program": "our DFT code", "known_error": "In our tests on over 100 crystals, our DFT code's and VASP's mean charges of an element differed by 0.01 e in the median, and by about 0.3 e at most, in perchlorates, where our DFT code's match a calculation with all the electrons."}, "notes": ["Sites are numbered by element in the order of the structure's list, and are given only where an element's atoms differ by 0.05 e or more.", "A Bader charge is not an oxidation state: in a salt it's usually smaller, and in an alloy it also counts how the atoms share the space.", "Our own script averages the atoms' charges, and gives any maximum of the density on a bond between two like atoms of a non-metal or metalloid to those atoms.", "Electrons between the atoms, as in an electride, count as an atom's unless the density has a maximum there."], "values": {"mean_charges_e": {"Ca": 1.4, "Cu": -0.34, "Ga": 0.04, "Ge": -0.76}, "charges_of_unlike_sites_e": {"Cu1": -0.49, "Cu2": -0.19}, "mean_basin_volumes_Å3": {"Ca": 13.6, "Cu": 16.7, "Ga": 17.4, "Ge": 22.3}}, "structure": {"cell": {"a": 4.033, "b": 4.11, "c": 10.472}, "sites": [["Ca", "2a", 0, 0, 0], ["Cu", "2a", 0, 0, 0.384], ["Cu", "2b", 0, 0.5, 0.7423], ["Ga", "2b", 0, 0.5, 0.2594], ["Ge", "2a", 0, 0, 0.6113]], "relaxed_in": "r²SCAN", "starting_structure": "a calculated one from the Alexandria database"}, "ground_state": {"method": "r²SCAN", "program": "our DFT code", "energy_above_hull_meV_per_atom": 53, "magnetic_order": "none"}, "run_times": {"this_property": ["Our DFT code, r²SCAN single point with Bader charges (5 atoms, 972 k-points): 35 s on 4 vCPUs (AMD EPYC)."]}}